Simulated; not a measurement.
{"formula": "SrVOSe2", "space_group": "C2/m", "property": "magnetic ground state among collinear orders", "method": {"name": "r²SCAN", "program": "dft", "known_error": "On metals of V to Ni other than oxides and halides in our tests, it told rightly whether a magnet has a net moment or is an antiferromagnet in 82 of 96, made strong magnets' net moments 14% too large on average, and gave moments to 13 of 22 that have no magnetic order. Its competing phases and elements may have used one too. Put on one zero, their energies agreed within 0.13 meV per atom in nine of ten, but about one magnetic run in fifty ended in another state."}, "notes": ["The moments are spins alone, and a site's is that within a sphere whose radius is about 0.4 of its atom's shortest bond.", "A label such as V1 counts that element's sites, in the structure's order.", "The polarisation is averaged over about 0.1 eV.", "Moments that are too large can reverse the polarisation's sign, as they do in iron.", "In our tests r²SCAN made most magnetic metals' net moments too large, a few by over half. A weak moment can be several times too large, and even a large one may not be real.", "Without a U, r²SCAN can turn an insulating sulfide or selenide with moments into a metal, as r²SCAN did GaV₄S₈ in our tests, though most such metals had no gap in HSE06 either."], "caution": "Some of these results are doubtful; see the notes after them.", "structure": {"cell": {"a": 11.821, "b": 3.844, "c": 8.598, "beta": 90}, "sites": [["Sr", "4i", 0.2303, 0, 0.6944], ["V", "2a", 0, 0, 0], ["V", "2d", 0, 0.5, 0.5], ["O", "4i", 0.3537, 0, 0.4488], ["Se", "4i", 0.0467, 0, 0.2968], ["Se", "4i", 0.3651, 0, 0.0358]], "relaxed_in": "r²SCAN", "starting_structure": "a calculated one, made by putting other elements into a structure from the Materials Project or the Crystallography Open Database and relaxing it with the learned potential PET-OMat"}, "values": {"magnetic_order": "ferromagnetic", "kind_of_order_is_decided_in_this_method": false, "net_moment_μB_per_formula_unit": 1.13, "magnetisation_T": 0.13, "site_moments_μB": {"V1": 1.52, "V2": 0.76, "O": -0.06, "Se1": -0.06, "Se2": -0.11}, "spin_polarisation_at_fermi_level_percent": 80, "list_of_orders": [{"order": "parallel spins", "energy_meV_per_magnetic_atom": 0}, {"order": "spins opposed in none of the V1–V1 pairs at 3.84 Å, none of the V1–V2 pairs at 4.71 Å and all of the V1–V1 pairs at 6.22 Å", "energy_meV_per_magnetic_atom": 3.9}, {"order": "spins opposed in none of the V1–V1 pairs at 3.84 Å, half of the V1–V2 pairs at 4.71 Å and none of the V1–V1 pairs at 6.22 Å", "energy_meV_per_magnetic_atom": 10.9}, {"order": "spins opposed in all of the V1–V1 pairs at 3.84 Å, half of the V1–V2 pairs at 4.71 Å and half of the V1–V1 pairs at 6.22 Å", "energy_meV_per_magnetic_atom": 42}]}, "ground_state": {"method": "r²SCAN", "program": "dft", "energy_above_hull_meV_per_atom": 98}, "notes_on_the_results": {"notes": ["By their coarse meshes of k-points, the list's energies can be several meV off.", "The magnetic order is undecided, since the lowest states are too close to rank with confidence. One of them has opposed spins and no net moment, and the values are for another.", "This is the lowest state found from ten collinear starts. The list's distances and energies, per V, are from rougher runs with fewer k-points, on the structure relaxed from parallel spins. With the two compared states relaxed and with the full k-points, the best other state lies 3.4 meV per V higher. The list leaves out further states, from +15.4 up."]}}